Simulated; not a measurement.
{"formula": "Sr6Bi2ON", "space_group": "Fm-3m", "property": "optical response and colour of a metal", "method": {"name": "r²SCAN+rVV10", "program": "dft", "known_error": "In our tests on 21 metals, its reflectance near 633 nm missed the measured one by 4 percentage points in the median, but by 19 to 28 in copper, TiN and AuAl₂, and in an earlier test by 38 in VN."}, "notes": ["The spectrum is that of independent particles, without local fields or spin–orbit coupling. The free electrons' damping isn't calculated, but taken as 0.1 eV. The transitions between bands are smeared by 0.1 eV, and their lifetimes, which would smooth peaks and dips, are left out.", "A reflectance is a flat surface's at normal incidence, and the colour is that of its mirror reflection in daylight. They and ε are means over polarisations. The film is free-standing and has that mean ε, and the sunlight is AM1.5G. The sphere is far smaller than the wavelength, and a value for a range is a mean over photon energy. The dip is the lowest clear local minimum from 390 to 750 nm, and its place is only rough.", "The lowest plasmon is taken as the first energy at which ε₁ rises through zero with an ε₂ under 2, or under 5 if that zero is sharp. The strongest peak of energy loss can lie far higher. Over 8 eV ε₁ often grazes zero, so the plasmon can be many eV wide, and another zero could have counted. Its energy hasn't been tested against measurement."], "structure": {"cell": {"a": 10.333}, "sites": [["Sr", "24e", 0.2519, 0, 0], ["Bi", "8c", 0.25, 0.25, 0.25], ["O", "4a", 0, 0, 0], ["N", "4b", 0.5, 0.5, 0.5]], "relaxed_in": "r²SCAN+rVV10", "starting_structure": "a calculated one from the Alexandria database"}, "values": {"unscreened_plasma_energy_of_free_electrons_eV": 2.82, "lowest_plasmon_eV": 10.17, "interband_onset_eV": null, "reflectance_percent": {"450 nm": 32, "550 nm": 24, "633 nm": 16, "650 nm": 14}, "permittivity_at_633_nm": {"ε1": 5.4, "ε2": 0.41}, "dip_in_reflectance": {"wavelength_nm": 740, "reflectance_percent": 9}, "interband_ε2": {"0.5 eV": 20, "0.75 eV": 3.5, "1 eV": 2.3, "1.25 eV": 3.8, "1.5 eV": 2.5, "2 eV": 0.31, "3 eV": 8.5, "5 eV": 5.5}, "colour_CIELAB": {"L*": 55, "a*": -4, "b*": -14, "C*": 14}, "sunlight_absorbed_by_an_opaque_piece_percent": 70, "daylight_through_a_10_nm_film_percent": 76, "absorption_of_a_small_sphere_in_water_um2_per_um3": {"400 to 700 nm": 5.3, "700 to 1350 nm": 15}, "mean_interband_ε2_from_800_to_2500_nm": 4.5}, "ground_state": {"method": "r²SCAN+rVV10", "program": "dft", "energy_above_hull_meV_per_atom": 34, "magnetic_order": "none"}, "notes_on_the_results": {"notes": ["The mean ε₁ first rises through zero at 1.11 eV, but with an ε₂ of 3.6 that is too damped to count as a plasmon. With such a loss a zero counts only if its width is under a fifth of its energy, and this one's width is 0.53 eV. The lowest zero that is sharp, or has little loss, is the plasmon at 10.17 eV.", "Up to 8 eV, the mean ε₂ of the transitions between bands has local peaks of 3.8 at 1.3 eV, 12 at 4.1 eV and 4.0 at 6.9 eV. It is already over 1 at 0.3 eV, the lowest energy that is looked at, so no onset is given. But it falls under 1 higher up. Counting only energies below 5 eV, it stays there longest from 1.75 eV, and that stretch ends at 2.17 eV. A clear window, in which it stays under 1 just above the plasmon, is looked for only where the plasmon lies under 5 eV.", "Between 0.5 and 5 eV, a small sphere of it in water absorbs with its most prominent peak at 0.95 eV, where its cross-section for each volume is 35 μm² per μm³ and ε is −3.4 + 2.9i. By 5 eV that cross-section has risen further, to 92. The sphere's plasmon needs ε₁ near −3.5 and a small ε₂.", "The remaining notes are on the crystal's structure and ground state.", "The crystal's relaxation began in space group I4/mmm with 10 atoms in the primitive cell, and ended within 0.03 Å of the higher symmetry of space group Fm-3m."]}, "run_times": {"this_property": ["r²SCAN+rVV10 single point with independent-particle optics (10 atoms, 6×6×6 k-mesh, 106 empty bands, k·p interpolation between the k-points): 32 min on 4 vCPUs (AMD EPYC)."]}}